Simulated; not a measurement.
{"formula": "Mn3NiPd12", "space_group": "P4/mmm", "property": "plasma frequency and Fermi velocity", "method": {"name": "r²SCAN", "program": "The DFT code and BoltzTraP2 26.3.1", "known_error": "In our tests on 28 metals, its plasma frequencies missed the measured ones by 13% in the median and were mostly too high, most of all in the magnets Fe and FeSn, at 1.7 and 2.6 times the measured."}, "notes": ["BoltzTraP2 interpolated the bands from 3900 irreducible k-points. The sums over the Fermi surface are at 300 K, without spin–orbit coupling. The plasma frequency is Drude's, unscreened. All electrons are taken to have one mean free path λ, which isn't calculated. Correlations that make electrons heavier are left out.", "These are the figures of the magnetic order that is given, and can change much with that order.", "The remaining notes are on the crystal's structure and ground state.", "r²SCAN can give a metal moments that are too large, or that the real one lacks, and can choose the wrong order."], "values": {"plasma_frequency_eV": 5.34, "rms_fermi_velocity_1e5_m_per_s": 4.29, "resistivity_times_mean_free_path_1e-16_ohm_m2": 10.1, "lowest_plasma_frequency_eV": 5.18, "highest_plasma_frequency_eV": 5.42, "resistivity_times_mean_free_path_along_best_axis_1e-16_ohm_m2": 9.61, "resistivity_times_mean_free_path_along_worst_axis_1e-16_ohm_m2": 11.3, "spin_polarisation_of_current_percent": 50}, "structure": {"cell": {"a": 3.88, "c": 15.569}, "sites": [["Mn", "1a", 0, 0, 0], ["Mn", "2g", 0, 0, 0.252], ["Ni", "1b", 0, 0, 0.5], ["Pd", "1c", 0.5, 0.5, 0], ["Pd", "1d", 0.5, 0.5, 0.5], ["Pd", "2h", 0.5, 0.5, 0.2529], ["Pd", "4i", 0, 0.5, 0.1264], ["Pd", "4i", 0, 0.5, 0.3793]], "relaxed_in": "r²SCAN", "starting_structure": "a calculated one from the Alexandria database"}, "ground_state": {"method": "r²SCAN", "program": "dft", "energy_above_hull_meV_per_atom": 20, "magnetic_order": "ferromagnetic"}, "notes_on_the_results": {"notes": ["The plasma frequency is 5.42 eV in the ab plane and 5.18 along c, with a root mean square of 5.34.", "The resistivity times λ is 9.61 × 10⁻¹⁶ Ω m² in the ab plane and 11.3 along c, with a harmonic mean of 10.1.", "The mean plasma frequency is 4.62 eV for the majority spin and 2.68 eV for the minority spin, which add in squares. In these sums the two spins have 0.21 and 0.66 states per eV and atom, with root-mean-square velocities of 7.47 and 2.48 × 10⁵ m/s. With one relaxation time, the current's spin polarisation is 50%, in favour of the majority spin."]}, "run_times": {"this_property": ["r²SCAN single point with band energies, 38 runs (16 atoms, 864 k-points, spin-polarised): from 85 s to 4.2 min (both of those: bands at 244 k-points) on 16 vCPUs, summing to 87 min.", "BoltzTraP2, band interpolation and Boltzmann transport, 5 runs (16 atoms): from 21 s (27 bands, 44 irreducible k-points) to 38 s (27 bands, 1,467 irreducible k-points) on 4 vCPUs (AMD EPYC), summing to 2.5 min.", "BoltzTraP2, band interpolation and Boltzmann transport (16 atoms, 27 bands, 3,900 irreducible k-points): 99 s on 32 vCPUs (AMD EPYC).", "Together these used 24 vCPU-hours."]}}